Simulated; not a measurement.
{"formula": "La2Rh3InAs4", "space_group": "P-4m2", "property": "electric field gradients and quadrupole couplings", "method": {"name": "r²SCAN", "program": "dft", "known_error": "In our tests on 74 crystals, 83 quadrupole couplings of various elements lay typically 10% from the measured ones, and within 25% four times in five, though small ones can be far off."}, "notes": ["The gradients are for atoms at rest. Vzz is the tensor's principal value of largest size. A coupling is the size of eQVzz/h, for the isotope's tabulated quadrupole moment Q (Stone, IAEA, INDC(NDS)-0833, 2021). A site's number counts its element's sites in the structure's order.", "Spin–orbit coupling is left out, which can move the gradients at and beside In. In our tests it moved some heavy elements' by next to nothing, and Bi's in Bi₂Se₃ by over half."], "caution": "Some of these results are doubtful; see the notes after them.", "structure": {"cell": {"a": 4.376, "c": 10.379}, "sites": [["La", "2g", 0, 0.5, 0.2688], ["Rh", "1a", 0, 0, 0], ["Rh", "2g", 0, 0.5, 0.61], ["In", "1b", 0.5, 0.5, 0], ["As", "1c", 0.5, 0.5, 0.5], ["As", "1d", 0, 0, 0.5], ["As", "2g", 0, 0.5, 0.8456]], "relaxed_in": "r²SCAN", "starting_structure": "a calculated one from the Alexandria database"}, "values": {"sites": {"La": {"Vzz_1e21_V_per_m2": -1.38, "asymmetry": 0.06, "isotope": "139La", "quadrupole_coupling_size_MHz": 6.87, "highest_NQR_line_MHz": 1.47}, "Rh1": {"Vzz_1e21_V_per_m2": -0.75, "asymmetry": 0.0}, "Rh2": {"Vzz_1e21_V_per_m2": -2.45, "asymmetry": 0.91}, "In": {"Vzz_1e21_V_per_m2": -3.35, "asymmetry": 0.0, "isotope": "115In", "quadrupole_coupling_size_MHz": 62.5, "highest_NQR_line_MHz": 10.4}, "As1": {"Vzz_1e21_V_per_m2": -8.21, "asymmetry": 0.0, "Vzz_axis": "along c", "isotope": "75As", "quadrupole_coupling_size_MHz": 61.7, "highest_NQR_line_MHz": 30.9}, "As2": {"Vzz_1e21_V_per_m2": -9.02, "asymmetry": 0.0, "Vzz_axis": "along c", "isotope": "75As", "quadrupole_coupling_size_MHz": 67.9, "highest_NQR_line_MHz": 33.9}, "As3": {"Vzz_1e21_V_per_m2": 5.39, "asymmetry": 0.88, "Vzz_axis": "at right angles to c", "isotope": "75As", "quadrupole_coupling_size_MHz": 40.5, "highest_NQR_line_MHz": 22.7}}}, "ground_state": {"method": "r²SCAN", "program": "dft", "energy_above_hull_meV_per_atom": 135, "magnetic_order": "none"}, "notes_on_the_results": {"notes": ["By Löwdin's projections, As1's p orbital along the axis of Vzz holds 1.26 electrons, and the two across it 1.11 each on average; As2's p orbital along the axis of Vzz holds 1.27 electrons, and the two across it 1.11 each on average; As3's p orbital along the axis of Vzz holds 1.14 electrons, and the two across it 1.23 each on average. These counts move charge from anions to cations, so they compare only between sites with like neighbours, and to about 0.03 electron. In our tests an imbalance of under 0.2 electron followed the gradient poorly.", "At La, Rh1, Rh2 and In, a coarser mesh of k-points may change the gradient by up to a quarter, or by 0.04 × 10²¹ V/m² where it is small.", "Where the asymmetry is near 1, Vzz's sign and axis say little."]}, "run_times": {"this_property": ["r²SCAN single point with electric field gradients, 2 runs (10 atoms): 23 s (968 k-points) and 32 s (1,960 k-points) on 16 vCPUs (Intel Xeon).", "r²SCAN single point (10 atoms, 432 k-points): 69 s on 4 vCPUs (Intel Xeon).", "Together these used 19 vCPU-minutes."]}}